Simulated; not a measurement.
{"subject": "InGaZnO₄ with Y on 6.25% of the Ga sites (7.7×10²⁰ cm⁻³)", "series": ["Dopants on 6.25% of the Ga sites of InGaZnO₄ (7.7×10²⁰ cm⁻³)", "Y on Ga in InGaZnO₄"], "host": {"name": "InGaZnO₄", "space_group": "R3m", "conventional_vectors_ang": {"a": [-1.655, 2.867, 0.0], "b": [3.311, 0.0, 0.0], "c": [0.0, 0.0, -25.765]}, "about": "Its lattice was relaxed beforehand in our DFT code, with r²SCAN. It's a crystal with its Ga and Zn in separate layers. Real IGZO has those mixed, and in transistors is mostly amorphous.", "conduction_edge_at": "Γ", "valence_edge_at": "0.33 of the way from Γ to Z"}, "cell": {"about": "One neutral dopant in a periodic cell with the undoped lattice, so the dopants form an ordered array, all of them substitutional, with no pairs, clusters or compensating defects. It doesn't show whether so much can be dissolved, or how much of it would be active in a real sample. In particular, one neutral dopant can't form a negative DX centre by taking another's electron.", "formula": "Zn16In16Ga15O64Y", "nearest_dopants_apart_ang": 11.5, "vectors_ang": [[-6.621, 3.823, 8.588], [6.621, 3.823, 8.588], [0.0, 7.646, -8.588]]}, "structure": {"method": "r²SCAN in VASP 6.6.1 (our patched build), on a k-mesh of 3×3×3, through Γ, with our own optimiser. PBEsol first relaxed 6 starts with no symmetry in a cell of 63 atoms: the dopant on its site, with its neighbours moved out or in, with a bond broken in either of two ways, and shaken. r²SCAN then relaxed the lowest few there, each with the symmetry that it nearly had, and the best once more with no symmetry and a bond stretched. The lowest, and up to three others that might be lower at this concentration, were then relaxed in this cell. A form with less symmetry is taken only if it's lower by about 0.03 eV. In r²SCAN, a dopant whose valence differs from the replaced atom's began with a moment, and unless one is given lost it, or was lower without it. A hybrid's own relaxation, which wasn't run, might trap a carrier that this leaves free.", "site": "Ga site, beside 5 O", "point_group": "3m", "keeps_the_site's_symmetry": true, "dopant's_move_ang": 0.05, "bonds_ang": ["O 2.119", "O 2.119", "O 2.119", "O 2.178", "O 2.200"], "the_replaced_atom's_bonds_ang": ["O 1.911", "O 1.911", "O 1.911", "O 1.954", "O 1.971"], "atoms_near_the_dopant_ang": ["Y 0.000 0.000 0.000", "O -1.835 1.060 0.014", "O 0.000 -2.119 0.014", "O 1.835 1.060 0.014", "O 0.000 0.000 2.178", "O 0.000 0.000 -2.200", "Zn -1.709 0.987 -2.538", "Zn 0.000 -1.974 -2.538", "Zn 1.709 0.987 -2.538", "Ga 1.694 2.922 0.052", "Ga -1.683 -2.928 0.052", "Ga -1.694 2.922 0.052", "Ga -3.377 0.006 0.052", "Ga 1.683 -2.928 0.052", "Ga 3.377 0.006 0.052", "In -1.668 0.963 3.149", "In 0.000 -1.925 3.149", "In 1.668 0.963 3.149", "O 0.000 3.817 0.032", "O -3.306 -1.909 0.032", "O 3.306 -1.909 0.032", "O 1.661 2.889 -1.934", "O -1.672 -2.883 -1.934", "O -1.661 2.889 -1.934", "O -3.333 -0.006 -1.934", "O 1.672 -2.883 -1.934", "O 3.333 -0.006 -1.934", "O 1.645 2.869 2.015", "O -1.662 -2.859 2.015", "O -1.645 2.869 2.015", "O -3.307 -0.010 2.015", "O 1.662 -2.859 2.015", "O 3.307 -0.010 2.015"]}, "lattice_strain": {"method": "r²SCAN in VASP 6.6.1 (our patched build): the doped cell's stress, less the undoped cell's and corrected for the plane waves' cutoff and the forces left on its atoms, over the host's stiffness. This is the strain that would free the cell, to first order, averaged over the dopant's orientations. It includes the free carriers' own effect. The bands below are at the undoped lattice, and the gap's further change is the undoped host's under this strain, in r²SCAN.", "known_error": "Against measured lattices, for 17 dopants in Si, Ge, diamond, GaAs, GaSb and two oxides, the median error in the strain over the dopants' density was 0.25 Å³, or 9%, with every sign right, which passed our check. In those oxides, Nb's in SrTiO₃ was 1% too large, and Sn's in In₂O₃ 37% too small. It has no layered host.", "mean_linear_strain_percent": 0.335, "by_axis_percent": {"across c": 0.327, "along c": 0.352}, "linear_strain_over_the_dopants'_density_ang3": 4.37, "gap's_further_change_eV": -0.039}, "bands": {"method": "Each method is a self-consistent run in VASP 6.6.1 (our patched build) on the structure above, with a Gaussian smearing of 0.08 eV and no spin–orbit coupling. Our own script unfolds its orbitals by projecting them on the host's Bloch states. A doped cell's band edge is where most of the weight of the host's edge state has gone, so the dopant's own states may lie in the gap beyond it. Where the dopant splits degenerate states, an edge or valley is the mean of those that fold onto one k-point of the cell. Changes are from the same cell with no dopant, and an edge's own shift is against the mean potential at the cores of the host's atoms beyond the dopant's neighbours. A share on an atom is that of the weight within all the atoms' spheres. Carriers count as free where over half of their orbital (or 35%, if that gives a whole number of them) lies on the host's few states nearest the edge, or nearly all on its nearest dozen, and the edge itself holds some. Two filled orbitals that share one such state evenly count as one. The plane waves reach 430 eV, with the PAW files Ga_d_GW, In_d_GW, O_GW, Y_sv and Zn_GW. The array folds host states near the conduction edge onto each other, and the dopant's self-consistent potential mixes them. The scattering potential is the root-mean-square matrix element between those that first become nearly level, about 1.09 eV from the edge and 0.60 Å⁻¹ apart, times the cell's volume. Where a second band is nearly level at the same wavevector, the mean includes the element with it too, which may be zero by symmetry. In the Born approximation the rate of scattering between them goes as its square. It isn't a mobility, and says nothing of scattering between other states. It's left out where the dopant mixes them strongly with further levels.", "known_error": "For 11 isovalent dopants in tetrahedral hosts and In₂O₃, HSE06's change of gap, with the lattice free, always had the measured sign, and a median error of 0.02 eV, or 18% (15 to 34% in the meta-GGAs). It missed our check on the differences between one host's dopants. In our tests on F in ZnO and Al in Si, a cutoff of 620 eV with finer grids moved the meta-GGAs' change of gap, Fermi level and mass by at most 1%. For Al in 54 atoms of Si, a finer k-mesh moved HSE06's by 3%, 1% and under 1%. The array's shape matters. For 147 dopants in two shapes of cell, scaled to one concentration, r²SCAN's change of gap differed by a median of 0.012 eV (28% of it), and for one in ten by over 0.04 eV, or more than its own size. ", "r²SCAN, a meta-GGA": {"k_mesh": "3×3×3, through Γ", "spin": "It was run without spin.", "outcome": "It gives no free carriers.", "undoped_gap_eV": 1.746, "gap_change_eV": 0.071, "conduction_edge": {"shift_eV": 0.081, "weight_kept_percent": 96, "on_the_dopant_percent": 0.7}, "valence_edge": {"shift_eV": 0.01, "weight_kept_percent": 98, "on_the_dopant_percent": 0.1}, "gap_between_the_cell's_filled_and_empty_bands_at_the_k_points_run_eV": 1.816, "conduction_band_at_the_level_that_one_electron_for_each_dopant_would_reach": {"slope_over_the_undoped_band's": 0.99, "with_only_the_seven_nearest_put_down_to_the_array": 0.98, "with_the_array's_own_slowing": 0.98, "weight_kept_percent": 97, "on_the_dopant_percent": 0.6, "mostly_in_its_shell": "s", "on_the_replaced_atom_when_undoped_percent": 1.0}, "scattering_potential_for_electrons_eV_ang3": 47.0}, "TASK, a meta-GGA made for band gaps": {"k_mesh": "3×3×3, through Γ", "spin": "It was run without spin.", "outcome": "It gives no free carriers.", "undoped_gap_eV": 2.672, "gap_change_eV": 0.069, "conduction_edge": {"shift_eV": 0.08, "weight_kept_percent": 96, "on_the_dopant_percent": 0.6}, "valence_edge": {"shift_eV": 0.011, "weight_kept_percent": 98, "on_the_dopant_percent": 0.1}, "gap_between_the_cell's_filled_and_empty_bands_at_the_k_points_run_eV": 2.741, "conduction_band_at_the_level_that_one_electron_for_each_dopant_would_reach": {"slope_over_the_undoped_band's": 0.99, "with_only_the_seven_nearest_put_down_to_the_array": 0.98, "with_the_array's_own_slowing": 0.98, "weight_kept_percent": 97, "on_the_dopant_percent": 0.6, "mostly_in_its_shell": "s", "on_the_replaced_atom_when_undoped_percent": 1.1}, "scattering_potential_for_electrons_eV_ang3": 57.0}, "LAK, a meta-GGA made for gaps and bonding": {"k_mesh": "3×3×3, through Γ", "spin": "It was run without spin.", "outcome": "It gives no free carriers.", "undoped_gap_eV": 1.978, "gap_change_eV": 0.07, "conduction_edge": {"shift_eV": 0.08, "weight_kept_percent": 96, "on_the_dopant_percent": 0.8}, "valence_edge": {"shift_eV": 0.01, "weight_kept_percent": 98, "on_the_dopant_percent": 0.1}, "gap_between_the_cell's_filled_and_empty_bands_at_the_k_points_run_eV": 2.049, "conduction_band_at_the_level_that_one_electron_for_each_dopant_would_reach": {"slope_over_the_undoped_band's": 0.98, "with_only_the_seven_nearest_put_down_to_the_array": 0.98, "with_the_array's_own_slowing": 0.98, "weight_kept_percent": 97, "on_the_dopant_percent": 0.7, "mostly_in_its_shell": "s", "on_the_replaced_atom_when_undoped_percent": 1.0}, "scattering_potential_for_electrons_eV_ang3": 45.0}, "no_result": {"HSE06": "It wasn't run in this cell."}, "agreement": "The methods agree on the number of free carriers. At the undoped lattice the gap widens in r²SCAN, TASK and LAK."}, "run_times": ["PBEsol relaxation of a doped cell in VASP, 6 runs (63 atoms): 246 to 683 s each on 8 vCPUs (AMD EPYC, Intel Xeon).", "r²SCAN relaxation of a doped cell in VASP, 3 runs (63 to 112 atoms): 1,982 to 4,308 s each on 32 vCPUs (AMD EPYC).", "r²SCAN bands of the doped cell in VASP (112 atoms): 1,667 s on 32 vCPUs (AMD EPYC).", "r²SCAN bands of the undoped cell in VASP (112 atoms): 1,329 s on 32 vCPUs (Intel Xeon).", "TASK bands of the doped cell in VASP (112 atoms): 2,152 s on 32 vCPUs (AMD EPYC).", "TASK bands of the undoped cell in VASP (112 atoms): 3,031 s on 32 vCPUs (AMD EPYC).", "LAK bands of the doped cell in VASP (112 atoms): 1,990 s on 32 vCPUs (AMD EPYC).", "LAK bands of the undoped cell in VASP (112 atoms): 1,080 s on 32 vCPUs (Intel Xeon).", "r²SCAN stress of the doped cell in VASP (112 atoms): 1,531 s on 32 vCPUs (AMD EPYC).", "r²SCAN stress of the undoped cell in VASP (112 atoms): 1,818 s on 32 vCPUs (AMD EPYC)."]}